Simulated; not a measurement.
{"formula": "ZnTeO3", "space_group": "Pnma", "property": "band gap", "method": {"name": "HSE06, without phonons or spin–orbit coupling, but for the values that name the coupling", "program": "dft", "known_error": "In our tests on crystals other than halides to which it gave 4 to 6 eV, HSE06 missed 14 measured band gaps by 0.4 eV on average, nearly always too narrow, and 28 edges of absorption by as much, either way."}, "notes": ["The change that spin–orbit coupling makes to the gap is from HSE06 made self-consistent with it.", "Coordinates of k are in the reciprocal axes of the conventional cell."], "values": {"band_gap_eV": 4.63, "gap_type": "direct", "valence_top_at": "zone-boundary point k = (0, 0.5, 0.5)", "conduction_bottom_at": "zone-boundary point k = (0, 0.5, 0.5)", "least_direct_gap_eV": 4.63, "band_gap_with_spin_orbit_eV": 4.6, "least_direct_gap_with_spin_orbit_eV": 4.6}, "structure": {"cell": {"a": 5.96, "b": 8.006, "c": 5.821}, "sites": [["Zn", "4a", 0, 0, 0], ["Te", "4c", 0.1195, 0.25, 0.4498], ["O", "4c", 0.4127, 0.25, 0.5773], ["O", "8d", 0.2068, 0.067, 0.2644]], "relaxed_in": "r²SCAN", "starting_structure": "a calculated one from the Alexandria database"}, "ground_state": {"method": "r²SCAN", "program": "dft", "energy_above_hull_meV_per_atom": 78, "band_gap_eV": 3.43, "band_gap_with_spin_orbit_eV": 3.41, "magnetic_order": "none"}, "notes_on_the_results": {"notes": ["The valence bands are as high at Γ, to within 0.01 eV.", "The remaining notes are on the crystal's structure and ground state.", "Another structure of this formula, a measured one (COD 1528556) in space group Pbca, lies 78 meV per atom below the crystal."]}, "run_times": {"this_property": ["HSE06 single point with band energies, 2 runs (20 atoms): 16 s (18 k-points, bands at 1 k-point) and 35 s (24 k-points, bands at 7 k-points) on 16 vCPUs (Intel Xeon).", "HSE06+SOC single point with band energies (20 atoms, 18 k-points, bands at 1 k-point): 1.9 min on 32 vCPUs (Intel Xeon).", "Together these used 74 vCPU-minutes."]}}